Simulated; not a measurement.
{"formula": "Sr2HfO4", "space_group": "I4/mmm", "property": "point defect", "of": {"defect": "interstitial H"}, "method": {"name": "DD-RSH-CAM supercell at one k-point, with the atoms held where r²SCAN left them after a search in PBEsol, and corrected for its size", "program": "VASP 6.6.1, with our DFT code for the band gap and the permittivities, and pydefect 0.10.1 for the correction", "known_error": "Hydrogen's levels were 0.13 eV from measured ones on average in eight semiconductors, though in wide gaps it came out deep where a shallow state is also seen."}, "notes": ["Charges from +1 to −1 were calculated, in a supercell of 63 atoms whose images lie 10.8 Å apart. There, at one mean-value k-point, away from Γ, VASP relaxed twelve defect structures with PBEsol, and then, with r²SCAN, the best at each charge that the defect held. A relaxation stops, often at its first step in the second functional, once it is predicted to gain under 4 meV more in the first or 8 meV in the second, and that gain is counted. One that runs out of steps may have up to 50 meV left. The size correction (after Kumagai and Oba) uses a static permittivity of 16 to 92 by axis.", "VASP then ran DD-RSH-CAM on four of the defect's structures and on the perfect cell, with the atoms held. Those are the states that were stable in r²SCAN or might become so, and the hybrid hasn't tested any other charge. The valence-band top is the perfect cell's highest level, moved by r²SCAN's step from its k-point to the true top, and the gap of 6.7 eV is DD-RSH-CAM's by our DFT code. These values leave out spin–orbit coupling, which hardly changes the ground state's gap. DD-RSH-CAM's share of exact exchange falls from 100% at short range to 26% at long range, which is the inverse of the crystal's electronic permittivity, and is half way between at 0.3 Å. Where a band edge is made of d levels whose shell isn't full, DD-RSH-CAM's gap can be far too wide: by 1 to 3 eV in the monoxides from MnO to NiO (Liu et al., 2020, J. Phys.: Condens. Matter 32, 015502). In our tests it is 0.7 eV too wide in TiO₂, whose shell is empty, and in LiCoO₂, whose cobalt has no moment, it is 6.5 eV where HSE06 gives 4.2.", "Only its likeliest places were calculated, so a lower one may have been missed. Only the nearest neighbours are listed, so longer bonds may be left out.", "The remaining notes are on the crystal's structure and ground state.", "The gap in r²SCAN is typically 20 to 30% too narrow, by our tests."], "caution": "Some of these results are doubtful; see the notes after them.", "structure": {"cell": {"a": 4.09, "c": 12.745}, "sites": [["Sr", "4e", 0, 0, 0.3526], ["Hf", "2a", 0, 0, 0], ["O", "4c", 0, 0.5, 0], ["O", "4e", 0, 0, 0.1643]], "relaxed_in": "r²SCAN", "starting_structure": "a calculated one from the Materials Project"}, "values": {"host_band_gap_eV": 6.71, "stable_charges": [1, -1], "transition_levels": [{"charges": "+1/-1", "above_valence_band_eV": 4.26, "below_conduction_band_eV": 2.45}]}, "ground_state": {"method": "r²SCAN", "program": "our DFT code", "energy_above_hull_meV_per_atom": 25, "magnetic_order": "none"}, "notes_on_the_results": {"notes": ["The perfect crystal gains by a distortion that a defect or a carrier set off in another calculation, so it is probably unstable at 0 K, and these numbers are for the undistorted form.", "As the Fermi level rises through the gap, the defect's charge goes from +1 to −1. (+1/−1) lies 4.26 eV above the valence-band top and 2.45 eV below the conduction-band bottom. It takes more than one electron at once (negative U), and there the charge 0 lies 1.32 eV higher.", "Counting from the valence-band top, the study from r²SCAN's energies, in HSE06's gap of 5.3 eV, has (+1/−1) at 3.18 eV. That puts (+1/−1) 2.08 eV below HSE06's conduction-band bottom.", "At a charge of +1, it has 1 O at 0.98 Å. At a charge of −1, it has 4 Sr at 2.38 to 2.43 Å and 5 O at 2.76 to 2.84 Å.", "The remaining notes are on the crystal's structure and ground state.", "Another structure of this formula, one from the Materials Project in space group P4_2/ncm, lies 13 meV per atom below the crystal."]}, "run_times": {"this_property": ["Our DFT code, r²SCAN DFPT permittivity and Born charges with their ground state (7 atoms, 100 k-points, further k-points of its own for the field's response): 16 s on 4 vCPUs (AMD EPYC).", "Our DFT code, RPA@r²SCAN dielectric matrix at one q-point with its ground state (7 atoms, 9 k-points, 957 empty bands, 150 eV screening cutoff): 9 s on 16 vCPUs (AMD EPYC).", "Our DFT code, DD-RSH-CAM single point (7 atoms, 75 k-points): 17 s on 16 vCPUs (AMD EPYC).", "Our DFT code, DD-RSH-CAM's screened stand-in single point with band energies (7 atoms, 75 k-points, bands at 3 k-points): 23 s on 16 vCPUs (AMD EPYC).", "Our DFT code, r²SCAN single point (7 atoms, 100 k-points): 8 s on 4 vCPUs (AMD EPYC).", "Our DFT code, HSE06 single point with band energies (7 atoms, 75 k-points, bands at 3 k-points): 24 s on 16 vCPUs (AMD EPYC).", "Our DFT code, r²SCAN single point with band energies (7 atoms, 243 k-points, bands at 4 k-points): 8 s on 4 vCPUs (AMD EPYC).", "Our DFT code, r²SCAN DFPT Γ-point phonons, permittivity and Born charges with their ground state (7 atoms, 100 k-points, further k-points of its own for the field's response): 38 s on 4 vCPUs (AMD EPYC).", "pydefect, finite-size charge corrections, 20 runs: 2 to 4 s each on 4 vCPUs (AMD EPYC), summing to 54 s.", "Its runs, timed or not, include those on the perfect crystal, and the semilocal search for the defect's structures."]}}